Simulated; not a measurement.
{"material": "Ag on α-Ga₂O₃(0001)", "family": "contacts to zinc oxide and gallium oxide", "design": {"semiconductor": "alpha-Ga2O3", "face": "(0001)", "contact": "Ag"}, "name": "Ag on α-Ga₂O₃(0001)", "semiconductor": "alpha-Ga2O3", "semiconductor_face": "(0001)", "contact": "Ag", "contact_structure": "fcc", "contact_space_group": "Fm-3m", "spin": "none, so any magnetic order is left out", "terminating_element": null, "segregated_element": null, "method": "Periodic cells of alternating semiconductor and contact, each with two interfaces and its own orientation of the contact, which takes the strain. The learned potential PET-MAD chose each cell's endings and arrangement. Our DFT code then relaxed all but the semiconductor's middle in r²SCAN (PAW, 480 eV). A barrier joins r²SCAN's Fermi level to the bulk's HSE06 band edges through the electrostatic potential in that middle, with spin–orbit coupling in the valence edge. It and the interface energy are means of the cell's two interfaces. The interface energy is against the bulk semiconductor and the strained contact, whose strain energy is the learned potential's, at the chemical potentials given, which are in the middle of any range that is left free, and against the pure element for any added atoms. That with no reservoir has each cell at the potentials that favour it least, of those that the two crystals allow. A relaxation has settled once its forces are under 0.12 eV/Å and the next step promises under 0.03 eV, or once they are under 0.35 eV/Å and two steps have gained under 0.03 eV.", "check_against_measurements": {"summary": "This method failed its comparison with measurements on such contacts. Against published electron barriers of 28 contacts on ZnO and β-Ga₂O₃, it was 0.57 eV off (root mean square), and 0.28 eV too low on average. The difference between two contacts was 0.75 eV off, which is worse than the 0.25 eV of predicting none, as it makes barriers vary with the metal far more than measured ones do. Compounds and interface energies are unchecked. That comparison came before the search was made to favour stoichiometric faces, and a rerun of most of its cases was still worse than predicting none. The calculated gaps of ZnO and β-Ga₂O₃ are only 2.50 and 4.19 eV, against a measured 3.35 (as quoted in Allen's thesis, University of Canterbury, 2008) and 4.88 (as quoted by Mock et al., Physical Review B 96, 245205, 2017), so hole barriers are probably too low. So these values are this method's, and aren't known to be a real contact's.", "properties": {}}, "notes": ["with one cell, the barrier is that of the arrangement found, and another search could give a different one", "every interface is clean and at 0 K; the search lets the outer 3 to 4 Å of each crystal mix, which for a reactive metal can take up most or all of the contact, as that may be only 11 Å thick", "the search is short and can miss the lowest arrangement, and the barriers have no image lowering or band bending", "the k-mesh is shifted to leave out the zone's centre, so states at a band's very edge aren't sampled; a negative barrier means that the Fermi level lies in the band, and its size is rough", "VASP supplied the band edges' small steps from the k-mesh to the true extrema, and the spin–orbit shift", "in choosing the cells, any more or less O than a stoichiometric face has was priced at whichever end of the semiconductor's range of chemical potentials favours it least"], "electron_barrier_eV": 1.81, "hole_barrier_eV": 2.81, "hse06_band_gap_eV": 4.62, "interface_energy_J_per_m2": 1.44, "interface_energy_with_no_reservoir_J_per_m2": 1.44, "values_are": "means over the cells", "cells_without_a_result": 0, "barrier_standard_error_eV": 0.27, "barrier_standard_error_is": "from the 0.27 eV by which such a contact's cells usually scatter", "chemical_potentials_against_the_elements_eV": {"Ga": -2.59, "O": -1.72, "Ag": 0.0}, "cells": [{"contact_face": "(111)", "contact_strains_percent": [-0.9, -0.9], "area_angstrom2": 43.0, "formula": "Ag36Ga36O54", "electron_barrier_eV": 1.81, "hole_barrier_eV": 2.81, "interface_energy_J_per_m2": 1.44, "k_mesh": [6, 4, 1], "largest_force_eV_per_angstrom": 0.107, "relaxation_settled": true, "thickest_mixed_layer_angstrom": 0.0, "contact_atoms": 36, "contact_atoms_over_3.6_angstrom_from_the_semiconductors": 24, "structure_from_the_learned_potential": {"lattice_angstrom": [[4.984, 0.0, 0.0], [0.0, 8.633, 0.0], [-1.656, -2.88, 35.034]], "species": ["Ag", "Ag", "Ag", "Ag", "Ag", "Ag", "Ag", "Ag", "Ag", "Ag", "Ag", "Ag", "Ga", "Ga", "O", "O", "O", "O", "O", "O", "Ga", "Ga", "Ga", "Ga", "O", "O", "O", "O", "O", "O", "Ga", "Ga", "Ga", "Ga", "O", "O", "O", "O", "O", "O", "Ga", "Ga", "Ga", "Ga", "O", "O", "O", "O", "O", "O", "Ga", "Ga", "Ga", "Ga", "O", "O", "O", "O", "O", "O", "Ga", "Ga", "Ga", "Ga", "O", "O", "O", "O", "O", "O", "Ga", "Ga", "Ga", "Ga", "O", "O", "O", "O", "O", "O", "Ga", "Ga", "Ga", "Ga", "O", "O", "O", "O", "O", "O", "Ga", "Ga", "Ga", "Ga", "O", "O", "O", "O", "O", "O", "Ga", "Ga", "Ag", "Ag", "Ag", "Ag", "Ag", "Ag", "Ag", "Ag", "Ag", "Ag", "Ag", "Ag", "Ag", "Ag", "Ag", "Ag", "Ag", "Ag", "Ag", "Ag", "Ag", "Ag", "Ag", "Ag"], "cartesian_positions_angstrom": [[2.495, 7.203, -13.925], [0.002, 2.887, -13.925], [0.002, 5.764, -13.931], [2.494, 1.447, -13.931], [0.002, 0.008, -13.925], [2.494, 4.325, -13.925], [4.148, 1.44, -11.575], [1.656, 5.756, -11.575], [1.661, 0.015, -11.573], [4.153, 4.332, -11.573], [4.164, 7.197, -11.573], [1.671, 2.88, -11.573], [0.002, 2.878, -9.39], [2.494, 7.194, -9.39], [1.773, 2.822, -8.997], [4.052, 1.37, -8.999], [4.266, 7.138, -8.997], [4.147, 4.44, -8.995], [1.655, 0.123, -8.995], [1.56, 5.687, -8.999], [2.493, 4.316, -8.059], [0.001, 8.633, -8.06], [2.493, 1.439, -7.717], [4.985, 5.755, -7.717], [3.271, 5.646, -6.751], [0.779, 1.329, -6.751], [0.764, 7.294, -6.752], [3.256, 2.978, -6.751], [0.954, 4.326, -6.751], [3.446, 0.009, -6.751], [0.001, 2.878, -5.891], [2.493, 7.194, -5.891], [4.984, -0.0, -5.294], [2.492, 4.317, -5.294], [1.734, 8.503, -4.49], [4.23, 1.567, -4.489], [1.514, 2.88, -4.49], [4.226, 4.186, -4.49], [1.738, 5.884, -4.489], [4.005, 7.196, -4.49], [2.492, 1.439, -3.657], [0.0, 5.755, -3.657], [0.0, 2.878, -3.064], [2.492, 7.194, -3.064], [0.757, 4.445, -2.24], [3.249, 2.75, -2.24], [0.979, 1.439, -2.24], [3.249, 0.128, -2.24], [0.757, 7.066, -2.24], [3.471, 5.755, -2.24], [2.492, 4.316, -1.417], [0.0, 0.0, -1.417], [2.492, 1.439, -0.823], [0.0, 5.755, -0.823], [4.228, 1.311, 0.0], [1.736, 3.006, 0.0], [4.005, 4.316, 0.0], [1.736, 5.627, 0.0], [4.228, 7.322, 0.0], [1.513, 8.633, 0.0], [0.0, 2.878, 0.823], [2.492, 7.194, 0.823], [2.492, 4.316, 1.417], [4.984, 8.633, 1.417], [3.249, 5.884, 2.24], [0.757, 4.188, 2.24], [3.471, 2.878, 2.24], [0.757, 1.567, 2.24], [3.249, 8.505, 2.24], [0.979, 7.194, 2.24], [0.0, 5.755, 3.064], [2.492, 1.439, 3.064], [0.0, 2.878, 3.657], [2.492, 7.194, 3.657], [1.738, 2.75, 4.49], [4.227, 4.447, 4.49], [1.513, 5.753, 4.49], [4.23, 7.066, 4.49], [1.734, 0.131, 4.49], [4.006, 1.436, 4.489], [2.492, 4.317, 5.294], [4.984, 8.633, 5.294], [-0.0, 5.756, 5.891], [2.492, 1.439, 5.891], [3.445, 8.624, 6.75], [0.779, 7.305, 6.75], [3.271, 2.988, 6.75], [3.255, 5.656, 6.751], [0.953, 4.307, 6.75], [0.763, 1.34, 6.751], [4.985, 2.879, 7.716], [2.493, 7.195, 7.716], [4.985, 8.634, 8.059], [2.492, 4.317, 8.059], [4.264, 1.496, 8.996], [4.146, 4.194, 8.998], [1.772, 5.812, 8.995], [1.558, 2.947, 8.997], [1.654, 8.511, 8.997], [4.051, 7.264, 8.997], [2.493, 1.44, 9.385], [0.001, 5.757, 9.385], [4.174, 1.449, 11.569], [1.682, 5.765, 11.569], [4.162, 4.315, 11.572], [1.67, 8.631, 11.572], [1.665, 2.891, 11.573], [4.157, 7.208, 11.573], [3.336, 8.636, 13.926], [3.335, 2.889, 13.925], [0.843, 4.319, 13.926], [0.834, 1.445, 13.925], [3.326, 5.762, 13.925], [0.843, 7.205, 13.925], [2.501, 7.2, 16.32], [0.009, 5.761, 16.312], [2.501, 1.445, 16.312], [0.009, 0.006, 16.32], [2.502, 4.322, 16.32], [0.009, 2.883, 16.32], [1.672, 0.007, 18.716], [4.161, 7.2, 18.716], [1.669, 2.884, 18.716], [4.162, 1.444, 18.715], [1.669, 5.76, 18.716], [4.164, 4.324, 18.716]]}, "structure_relaxed_in_r2scan": {"lattice_angstrom": [[4.984, 0.0, 0.0], [0.0, 8.633, 0.0], [-1.618, -2.883, 35.089]], "species": ["Ag", "Ag", "Ag", "Ag", "Ag", "Ag", "Ag", "Ag", "Ag", "Ag", "Ag", "Ag", "Ga", "Ga", "O", "O", "O", "O", "O", "O", "Ga", "Ga", "Ga", "Ga", "O", "O", "O", "O", "O", "O", "Ga", "Ga", "Ga", "Ga", "O", "O", "O", "O", "O", "O", "Ga", "Ga", "Ga", "Ga", "O", "O", "O", "O", "O", "O", "Ga", "Ga", "Ga", "Ga", "O", "O", "O", "O", "O", "O", "Ga", "Ga", "Ga", "Ga", "O", "O", "O", "O", "O", "O", "Ga", "Ga", "Ga", "Ga", "O", "O", "O", "O", "O", "O", "Ga", "Ga", "Ga", "Ga", "O", "O", "O", "O", "O", "O", "Ga", "Ga", "Ga", "Ga", "O", "O", "O", "O", "O", "O", "Ga", "Ga", "Ag", "Ag", "Ag", "Ag", "Ag", "Ag", "Ag", "Ag", "Ag", "Ag", "Ag", "Ag", "Ag", "Ag", "Ag", "Ag", "Ag", "Ag", "Ag", "Ag", "Ag", "Ag", "Ag", "Ag"], "cartesian_positions_angstrom": [[2.481, 7.2, -13.959], [-0.011, 2.884, -13.959], [-0.009, 5.763, -13.97], [2.483, 1.447, -13.97], [-0.01, 0.007, -13.965], [2.483, 4.323, -13.965], [4.145, 1.444, -11.605], [1.653, 5.761, -11.605], [1.659, 0.009, -11.602], [4.151, 4.326, -11.602], [4.149, 7.198, -11.612], [1.657, 2.882, -11.612], [0.004, 2.877, -9.404], [2.496, 7.194, -9.404], [1.768, 2.822, -8.963], [4.057, 1.376, -8.966], [4.26, 7.139, -8.963], [4.15, 4.433, -8.968], [1.658, 0.116, -8.969], [1.564, 5.693, -8.966], [2.494, 4.316, -8.045], [0.002, 8.633, -8.045], [2.494, 1.439, -7.71], [4.986, 5.755, -7.71], [3.274, 5.642, -6.726], [0.783, 1.326, -6.726], [0.76, 7.294, -6.725], [3.252, 2.978, -6.726], [0.955, 4.33, -6.726], [3.447, 0.014, -6.726], [0.001, 2.878, -5.891], [2.494, 7.194, -5.891], [4.985, 0.0, -5.292], [2.493, 4.316, -5.292], [1.733, 8.503, -4.476], [4.232, 1.565, -4.476], [1.514, 2.881, -4.477], [4.225, 4.186, -4.476], [1.739, 5.882, -4.476], [4.006, 7.198, -4.477], [2.492, 1.439, -3.657], [0.0, 5.755, -3.657], [0.0, 2.878, -3.064], [2.492, 7.194, -3.064], [0.757, 4.445, -2.24], [3.249, 2.75, -2.24], [0.979, 1.439, -2.24], [3.249, 0.128, -2.24], [0.757, 7.066, -2.24], [3.471, 5.755, -2.24], [2.492, 4.316, -1.417], [0.0, 0.0, -1.417], [2.492, 1.439, -0.823], [0.0, 5.755, -0.823], [4.228, 1.311, 0.0], [1.736, 3.006, 0.0], [4.005, 4.316, 0.0], [1.736, 5.627, 0.0], [4.228, 7.322, 0.0], [1.513, 8.633, 0.0], [0.0, 2.878, 0.823], [2.492, 7.194, 0.823], [2.492, 4.316, 1.417], [4.984, 8.633, 1.417], [3.249, 5.884, 2.24], [0.757, 4.188, 2.24], [3.471, 2.878, 2.24], [0.757, 1.567, 2.24], [3.249, 8.505, 2.24], [0.979, 7.194, 2.24], [0.0, 5.755, 3.064], [2.492, 1.439, 3.064], [0.0, 2.878, 3.657], [2.492, 7.194, 3.657], [1.739, 2.751, 4.476], [4.224, 4.447, 4.476], [1.514, 5.752, 4.477], [4.231, 7.068, 4.477], [1.733, 0.13, 4.476], [4.005, 1.436, 4.477], [2.492, 4.317, 5.292], [4.985, 8.634, 5.292], [0.0, 5.756, 5.89], [2.492, 1.44, 5.891], [3.446, 8.62, 6.726], [0.781, 7.308, 6.726], [3.274, 2.991, 6.726], [3.251, 5.656, 6.725], [0.954, 4.304, 6.726], [0.758, 1.34, 6.726], [4.985, 2.878, 7.709], [2.493, 7.195, 7.709], [4.986, 8.634, 8.045], [2.493, 4.318, 8.045], [4.259, 1.494, 8.965], [4.15, 4.201, 8.966], [1.767, 5.811, 8.965], [1.563, 2.941, 8.966], [1.658, 8.518, 8.966], [4.055, 7.258, 8.966], [2.494, 1.44, 9.404], [0.002, 5.757, 9.404], [4.15, 1.445, 11.606], [1.658, 5.761, 11.606], [4.146, 4.316, 11.602], [1.654, 8.633, 11.602], [1.648, 2.887, 11.597], [4.14, 7.204, 11.597], [3.327, 8.63, 13.962], [3.325, 2.89, 13.957], [0.835, 4.314, 13.962], [0.823, 1.445, 13.954], [3.315, 5.762, 13.954], [0.833, 7.207, 13.957], [2.509, 7.197, 16.348], [0.013, 5.763, 16.339], [2.505, 1.447, 16.339], [0.019, 0.002, 16.351], [2.511, 4.318, 16.351], [0.017, 2.88, 16.348], [1.676, 0.004, 18.731], [4.162, 7.199, 18.736], [1.67, 2.882, 18.736], [4.164, 1.439, 18.733], [1.672, 5.755, 18.734], [4.168, 4.32, 18.731]]}}], "run_times": ["structure search with the learned potential PET-MAD (126 atoms): 804 s on 16 vCPUs (AMD EPYC).", "r²SCAN relaxation in our DFT code (126 atoms): 443 s on 16 vCPUs (Intel Xeon).", "r²SCAN single point in our DFT code (126 atoms): 404 s on 16 vCPUs (AMD EPYC)."]}